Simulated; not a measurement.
{"formula": "Li2RuF6", "space_group": "P4_2/mnm", "property": "lattice thermal conductivity", "of": {"temperature_K": 300}, "method": {"name": "the phonons' Boltzmann equation with three-phonon, four-phonon and isotope scattering but none by spins, and wave-like tunnelling between branches, on forces from r²SCAN", "program": "The DFT code, phono3py 4.13 and FourPhonon 1.3, with our own scripts for the force constants", "known_error": "In our test of r²SCAN near 300 K on 7 crystals with such strongly damped phonons, it was typically a factor of 1.4 from the measured value, and mostly too low. None of those was a metal or a magnet, or held hydrogen."}, "notes": ["The crystal is taken as perfectly ordered, and any mixing of its elements on one kind of site, as in a solid solution, would usually lower the conductivity, and greatly if their masses differ widely.", "The conductivity is a mean over directions, for the perfect lattice as it is at 0 K, whether or not that survives to this temperature.", "The force constants were fitted to the forces in 34 randomly displaced supercells, with Born charges found by perturbation theory with PBEsol+U, on the crystal as relaxed in that, with a U of 3.5 eV on Ru.", "The strongest bonds set the cubic forces' share, which says little of a loosely held atom.", "The carriers' medians are weighted by the heat that each mode carries, and that of the free path needn't be the product of the other two. These medians follow whichever modes still carry the heat, so more scattering can raise them.", "Branches are counted from the lowest at each wavevector.", "The phonons' mesh has 405 wavevectors, and a listed mode's share of the heat is that of all its equivalent wavevectors together. The modes nearest Γ also stand for the longer waves that the mesh misses, so their shares, and those of the lowest frequencies, depend on the mesh.", "Tunnelling between branches is in the conductivity, and is left out of the shares of the heat and of the medians.", "An element's sites are numbered in the order in which the structure lists them.", "The heat capacity and the diffusivity too are the vibrations' alone.", "Wavevectors q are in the reciprocal axes of the conventional cell.", "The remaining notes are on the crystal's structure and ground state.", "r²SCAN can choose the wrong magnetic order, or give one to a crystal that really has none."], "caution": "Some of these results are doubtful; see the notes after them.", "structure": {"cell": {"a": 4.601, "c": 9.136}, "sites": [["Li", "4e", 0, 0, 0.3317], ["Ru", "2a", 0, 0, 0], ["F", "4f", 0.2907, 0.2907, 0], ["F", "8j", 0.3039, 0.3039, 0.3392]], "relaxed_in": "r²SCAN", "starting_structure": "a calculated one from the Materials Project"}, "values": {"conductivity_W_per_m_K": 3.0, "conductivity_by_axis_W_per_m_K": {"a": 3.2, "b": 3.2, "c": 2.7}, "isotopically_pure_conductivity_W_per_m_K": 3.0, "conductivity_in_100_nm_grains_W_per_m_K": 2.6, "conductivity_by_axis_within_one_100_nm_grain_W_per_m_K": {"a": 2.8, "b": 2.8, "c": 2.2}, "frequency_below_which_heat_is_carried_in_100_nm_grains_cm-1": {"50%": 78, "90%": 243}, "percent_of_heat_by_the_lowest_three_branches_in_100_nm_grains": 55, "lattice_thermal_diffusivity_mm2_per_s": 0.96, "isochoric_heat_capacity_MJ_per_m3_K": 3.13, "heat_carriers": {"median_free_path_nm": 9.1, "median_speed_km_per_s": 2.4, "median_lifetime_ps": 3.5, "percent_of_heat_capacity_that_carries_half_the_heat": 1.8}, "frequency_below_which_heat_is_carried_cm-1": {"50%": 70, "90%": 222}, "percent_of_heat_by_frequency_cm-1": {"0 to 50": 33, "50 to 100": 38, "100 to 150": 12, "150 to 200": 3, "200 to 250": 7, "250 to 300": 2, "300 to 350": 2, "over 350": 5}, "percent_of_heat_by_branch": {"1": 29, "2": 15, "3": 17, "4": 4, "5": 5, "6": 4, "7 to 54": 25}, "modes_that_carry_the_most_heat": [{"branch": 3, "at": "q = (1/9, 0, 0)", "equivalent_wavevectors": 4, "frequency_cm-1": 36, "speed_km_per_s": 4.3, "lifetime_ps": 15, "percent_of_heat": 4.4}, {"branch": 1, "at": "q = (1/9, 0, 0)", "equivalent_wavevectors": 4, "frequency_cm-1": 23, "speed_km_per_s": 2.9, "lifetime_ps": 25, "percent_of_heat": 3.2}, {"branch": 1, "at": "q = (1/9, 0, 1/5)", "equivalent_wavevectors": 8, "frequency_cm-1": 30, "speed_km_per_s": 2.7, "lifetime_ps": 16, "percent_of_heat": 3.1}, {"branch": 3, "at": "q = (1/9, 0, 1/5)", "equivalent_wavevectors": 8, "frequency_cm-1": 52, "speed_km_per_s": 4.5, "lifetime_ps": 5.6, "percent_of_heat": 2.9}, {"branch": 1, "at": "q = (1/9, 1/9, 0)", "equivalent_wavevectors": 4, "frequency_cm-1": 24, "speed_km_per_s": 2.2, "lifetime_ps": 37, "percent_of_heat": 2.4}, {"branch": 1, "at": "q = (1/9, 1/9, 1/5)", "equivalent_wavevectors": 8, "frequency_cm-1": 32, "speed_km_per_s": 2.6, "lifetime_ps": 14, "percent_of_heat": 2.2}, {"branch": 1, "at": "q = (0, 0, 1/5)", "equivalent_wavevectors": 2, "frequency_cm-1": 22, "speed_km_per_s": 2.9, "lifetime_ps": 33, "percent_of_heat": 1.9}, {"branch": 2, "at": "q = (0, 0, 1/5)", "equivalent_wavevectors": 2, "frequency_cm-1": 22, "speed_km_per_s": 2.9, "lifetime_ps": 33, "percent_of_heat": 1.9}], "heat_capacity_weighted_anharmonic_linewidth_percent_of_frequency": 4.6, "cubic_forces_at_classical_thermal_displacements_percent_of_harmonic": 19, "four_phonon_percent_of_heat_carrying_phonons_scattering": 12, "tunnelling_percent_of_conductivity": 12}, "ground_state": {"method": "r²SCAN", "program": "dft", "energy_above_hull_meV_per_atom": 0, "magnetic_order": "antiferromagnetic"}, "notes_on_the_results": {"notes": ["The forces are those of the antiferromagnetic state that was calculated, at 0 K. Its spins then have less symmetry than the crystal, so the fit averages the force constants over their domains, and misses the harmonic forces by 3.8%. Heat that the spins carry is left out, and so is their scattering of phonons. That scattering would lower the lattice's part, above all where the spins are disordered. In our test at 300 K, MnF₂, MnO and MnTe, and NiO and Fe₂O₃ with a U, came out at 0.7 to 1.4 times their measured conductivities, but Cr₂O₃ at 3.4 times.", "The conductivity would be 14% higher without four-phonon scattering, and 1% lower in the relaxation-time approximation.", "Our own correction for the longest sound waves, which phono3py's mesh samples poorly, gives 10% of the conductivity.", "The grains' walls are taken to scatter every phonon. The conductivity in grains includes 0.37 W/(m K) of tunnelling, which was calculated again with the walls' scattering added to the modes' widths. The values by axis within one grain include tunnelling.", "Tunnelling isn't calculated again for the mean values without four-phonon scattering and with one isotope of each element, but is held at 0.37 W/(m K).", "By the fitted force constants, the lowest optical mode at Γ is 59 cm⁻¹, moving the atoms mostly perpendicular to c, with 100% of its kinetic energy on F (61% on F2 and 39% on F1); and the lowest mode of the waves that double the cell, at Z, is 52 cm⁻¹, moving the atoms mostly perpendicular to c, with 50% of its kinetic energy on F (33% on F2 and 17% on F1) and 44% on Ru. A mode can be low because its atoms are heavy, so these shares needn't show which atom is held most loosely.", "At 300 K its phonons are strongly damped. Heat then also shifts their frequencies, which is left out, and can change the value by a third or more.", "A separate calculation of its harmonic spectrum, by frozen waves, found no imaginary mode at its own wavevectors.", "The remaining notes are on the crystal's structure and ground state.", "Without a U, the gap in r²SCAN of a compound with moments on an open d shell can be several times too narrow.", "The ground state leaves out spin–orbit coupling, which is strong on Ru, and can change or remove the moments, and with them the order and any gap."]}, "run_times": {"this_property": ["Drawing of randomly displaced supercells: 3 s on 4 vCPUs (AMD EPYC).", "r²SCAN single point, 38 runs (spin-polarised): from 62 s (108 atoms, 2×2×2 k-mesh) to 7.0 min (180 atoms, 12 k-points) on 16 vCPUs (AMD EPYC), summing to 1.8 h.", "PBEsol+U single point, 2 runs (36 atoms, 36 k-points, spin-polarised): 18 s each on 4 vCPUs (AMD EPYC).", "PBEsol+U single point (36 atoms, 96 k-points, spin-polarised): 15 s on 16 vCPUs (AMD EPYC).", "PBEsol+U search for the lowest filling of the orbitals (36 atoms, 8 k-points, spin-polarised, light settings): 65 s on 4 vCPUs (AMD EPYC).", "PBEsol+U relaxation (36 atoms, 36 k-points, spin-polarised, 6 steps): 17 s on 16 vCPUs (AMD EPYC).", "PBEsol+U single point with band energies, 2 runs (36 atoms, 96 k-points, spin-polarised): 15 s (bands at 16 k-points) and 30 s (bands at 67 k-points) on 16 vCPUs (AMD EPYC).", "PBEsol+U DFPT permittivity and Born charges with their ground state (36 atoms, 36 k-points, further k-points of its own for the field's response, spin-polarised): 74 s on 16 vCPUs (AMD EPYC).", "phono3py and FourPhonon, phonon Boltzmann transport with three-phonon scattering and randomly sampled four-phonon processes, after a fit of force constants to given forces (18 atoms, 405 three-phonon q-points): 2.5 min on 16 vCPUs (AMD EPYC).", "Together these used 30 vCPU-hours."]}}